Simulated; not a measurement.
{"formula": "RbCu3Sc2S5", "space_group": "Cmcm", "property": "spin–orbit splittings at the band edges", "method": {"name": "r²SCAN with spin–orbit coupling", "program": "dft", "known_error": "In our tests on 11 semiconductors with no atom heavier than tellurium, r²SCAN's split-off energies were typically 5% under the measured ones (in Carrier and Wei, arXiv:cond-mat/0403409), while its gaps are usually too narrow, and its spin splittings have had only one test against measurement (Sakano et al., arXiv:1205.3005)."}, "notes": ["The bands, and so the gap, were made self-consistent with spin–orbit coupling, with no atom moved.", "The crystal has an inversion, which with time reversal keeps every level twofold, so no band's spins are split.", "The remaining notes are on the crystal's structure and ground state.", "r²SCAN puts Cu's and Ag's filled d levels too high, so such a compound's gap is typically 0.6 to 1.1 eV too narrow, and can close."], "structure": {"cell": {"a": 3.806, "b": 13.705, "c": 15.774}, "sites": [["Rb", "4c", 0, 0.0649, 0.25], ["Cu", "4c", 0, 0.3496, 0.25], ["Cu", "8f", 0, 0.4177, 0.5395], ["Sc", "8f", 0, 0.1932, 0.5941], ["S", "4c", 0, 0.7594, 0.25], ["S", "8f", 0, 0.1733, 0.0675], ["S", "8f", 0, 0.4337, 0.1138]], "relaxed_in": "r²SCAN", "starting_structure": "a guess, made by putting other elements into another crystal's structure, and relaxing or resizing it with learned potentials"}, "values": {"r²SCAN_gap_without_the_coupling_eV": 1.29, "r²SCAN_gap_with_the_coupling_eV": 1.29, "valence_top_at": "Γ", "conduction_bottom_at": "Γ", "valence_spin_splitting_meV": 0, "valence_spin_splitting_coefficient_α_eV_Å": 0, "conduction_spin_splitting_meV": 0, "conduction_spin_splitting_coefficient_α_eV_Å": 0}, "ground_state": {"method": "r²SCAN", "program": "dft", "energy_above_hull_meV_per_atom": 0, "magnetic_order": "none"}, "notes_on_the_results": {"notes": ["Without the coupling, neither edge is a threefold level that lies clear of the other bands, so no split-off energy is given."]}, "run_times": {"this_property": ["r²SCAN+SOC single point with band energies (22 atoms, 24 k-points, with a search for the band edges over many further k-points): 46 s on 16 vCPUs (Intel Xeon)."]}}